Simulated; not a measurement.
{"formula": "AlCrSbO6", "space_group": "P4_2nm", "property": "band gap", "method": {"name": "HSE06, without phonons or spin–orbit coupling, but for the values that name the coupling", "program": "dft", "known_error": "In our tests on 44 magnetic insulators of 3d metals, HSE06 missed the measured gap, mostly an edge of absorption, by 0.7 eV on average, and was usually too wide."}, "notes": ["Whether the gap is direct is judged in the zone of the magnetic cell, which is twice as large as the crystal's primitive cell and folds its bands.", "That is with the moments along c, and is only an estimate, since a magnet's band edges may be other states in the two methods.", "The remaining notes are on the crystal's structure and ground state.", "r²SCAN+U can choose the wrong magnetic order, or give one to a crystal that really has none."], "structure": {"cell": {"a": 4.482, "c": 8.913}, "sites": [["Al", "2a", 0, 0, 0], ["Cr", "2a", 0, 0, 0.3313], ["Sb", "2a", 0, 0, 0.6642], ["O", "4c", 0.1893, 0.1893, 0.1632], ["O", "4c", 0.1998, 0.1998, 0.8365], ["O", "4c", 0.2001, 0.2001, 0.494]], "relaxed_in": "r²SCAN+U (U = 1 eV on Cr)", "starting_structure": "a calculated one from the Alexandria database"}, "values": {"band_gap_eV": 2.07, "gap_type": "indirect", "least_direct_gap_eV": 2.24, "band_gap_with_spin_orbit_eV": 2.07, "sizes_of_the_largest_moments_within_atomic_spheres_μB": {"Cr": 1.73}}, "ground_state": {"method": "r²SCAN+U", "program": "dft", "energy_above_hull_meV_per_atom": 21, "band_gap_eV": 0.74, "band_gap_with_spin_orbit_eV": 0.74, "magnetic_order": "antiferromagnetic"}, "notes_on_the_results": {"notes": ["Spin–orbit coupling doesn't change the gap in r²SCAN+U on this structure, and so is taken not to change HSE06's."]}, "run_times": {"this_property": ["HSE06 single point with band energies (36 atoms, 32 k-points, bands at 6 k-points, spin-polarised): 3.2 min on 16 vCPUs (AMD EPYC)."]}}